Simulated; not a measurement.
{"formula": "La5Sn2OSe", "space_group": "P4/mmm", "property": "electric field gradients and quadrupole couplings", "method": {"name": "r²SCAN+rVV10", "program": "dft", "known_error": "In our tests on 74 crystals, none a known magnet or with a U, 83 quadrupole couplings lay typically 10% from the measured ones, but small ones can be far off, and in four salts with nearly degenerate d orbitals Fe's Mössbauer splittings were mostly 1.6 to 3 times too large."}, "notes": ["The gradients are for atoms at rest. Vzz is the tensor's principal value of largest size. A coupling is the size of eQVzz/h, for the isotope's tabulated quadrupole moment Q (Stone, IAEA, INDC(NDS)-0833, 2021). A site's number counts its element's sites in the structure's order.", "Spin–orbit coupling is left out, which can move the gradients at and beside Sn. In our tests it moved some heavy elements' by next to nothing, and Bi's in Bi₂Se₃ by over half.", "The gradients are those of the magnetic state, whose order, uneven filling of the orbitals or slight distortion can give a site a gradient or an asymmetry that the structure's symmetry forbids. Where it makes a site's atoms differ, the largest is given. An NQR line leaves out the hyperfine field of that order, which would split it."], "caution": "Some of these results are doubtful; see the notes after them.", "values": {"sites": {"La1": {"Vzz_1e21_V_per_m2": -14.3, "asymmetry": 0.0, "Vzz_axis": "along c (towards a neighbouring Sn)", "isotope": "139La", "quadrupole_coupling_size_MHz": 71.2, "highest_NQR_line_MHz": 15.3}, "La2": {"Vzz_1e21_V_per_m2": -21.0, "asymmetry": 0.88, "Vzz_axis": "at right angles to c (towards a neighbouring O)", "isotope": "139La", "quadrupole_coupling_size_MHz": 105, "highest_NQR_line_MHz": 20.5}, "La3": {"Vzz_1e21_V_per_m2": 6.42, "asymmetry": 0.0, "Vzz_axis": "along c (along its bonds to O and Se)", "isotope": "139La", "quadrupole_coupling_size_MHz": 32.0, "highest_NQR_line_MHz": 6.85}, "Sn": {"Vzz_1e21_V_per_m2": 0.84, "asymmetry": 0.0}, "O": {"Vzz_1e21_V_per_m2": 6.18, "asymmetry": 0.0, "isotope": "17O", "quadrupole_coupling_size_MHz": 3.82, "highest_NQR_line_MHz": 1.15}, "Se": {"Vzz_1e21_V_per_m2": -11.9, "asymmetry": 0.0}}}, "structure": {"cell": {"a": 4.742, "c": 11.916}, "sites": [["La", "1a", 0, 0, 0], ["La", "2e", 0, 0.5, 0.5], ["La", "2h", 0.5, 0.5, 0.2437], ["Sn", "2g", 0, 0, 0.2852], ["O", "1d", 0.5, 0.5, 0.5], ["Se", "1c", 0.5, 0.5, 0]], "relaxed_in": "r²SCAN+rVV10", "starting_structure": "a calculated one from the Alexandria database"}, "ground_state": {"method": "r²SCAN+rVV10", "program": "dft", "energy_above_hull_meV_per_atom": 84, "magnetic_order": "ferromagnetic", "kind_of_order_is_decided_in_this_method": false}, "notes_on_the_results": {"notes": ["At Sn, O and Se, a coarser mesh of k-points may change the gradient by up to a quarter, or by 0.04 × 10²¹ V/m² where it is small.", "Where the asymmetry is near 1, Vzz's sign and axis say little.", "The remaining notes are on the crystal's structure and ground state.", "The magnetic order is undecided, since the lowest states are too close to rank with confidence. DFT often gives a metal weak moments that the real one lacks, so this one's may not be real."]}, "run_times": {"this_property": ["r²SCAN+rVV10 single point with electric field gradients, 2 runs (9 atoms, spin-polarised): 64 s (726 k-points) and 80 s (1,440 k-points) on 16 vCPUs."]}}